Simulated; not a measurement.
{"material": "amorphous SiO₂/largely crystalline HfO₂ with an oxide layer of 50% In and 50% Ti", "family": "dipole layers between amorphous silica and largely crystalline hafnia", "design": {"dopant": "In", "codopant": "Ti", "share": 50}, "added_cations_1e14_per_cm2": {"In": 3.63, "Ti": 3.63}, "method": "Learned potentials made this structure. NEP89 quenched the two films, and PET-MAD relaxed them, and then, with every mass set to 25 u, melted the middle of the stack at 5000 K, held it at 3200 K for 4.5 ps, cooled it to 1400 K in 9 ps and then to 100 K, and relaxed it. r²SCAN at 500 eV (PAW, Γ point, dipole correction) then relaxed it for up to 12 steps, towards 0.12 eV/Å. Atoms tagged 0 stayed where the potentials put them, and those tagged 2 moved as one body. The undoped stacks' and crystalline oxides' values were calculated beforehand in the DFT code, with the same PAW files. A threshold shift is the vacuum step of a blank, which is the same stack with a layer of HfO₂, less this stack's.", "check_against_measurements": "This method missed its check: for six elements, differences between mean shifts were 0.32 V off, where 0.25 was allowed and predicting no change gives 0.44. That supports a large change's direction, and not its size. The other quantities are unchecked. No measured shift was compared for In. Measured with Ti alone, in other stacks: about +0.25 V for 1 nm of its oxide (Maeng et al., Applied Physics Letters 96, 082905, 2010).", "limits": "There is no silicon channel, gate metal or fixed charge, and the layer was put at the interface by hand. The potentials have no explicit long-range electrostatics. PET-MAD's energies favour large dipoles more than r²SCAN's do, so it probably exaggerates differences between layers. The slab's free faces can set its gap. The melt's height is fixed by an assumed volume for each oxide, which the added thickness mostly repeats.", "note": "This is one small glass. Its step scatters from glass to glass by 0.6 to 1.2 V, depending on the layer, so only the mean of many is a prediction. A state's shares are as the DFT code divides it among the atoms, and another division would give other shares.", "zero_of_the_shifts": "The blank only adds HfO₂ to HfO₂, which should shift nothing, yet its vacuum step lies 0.26 ± 0.05 V from that of the stack with no layer, for an unknown cause. So the zero of these shifts is unsure by about that much, and those from the blank were mostly more negative than the measured ones. This layer's mean shift is negative from the blank and positive from the stack with no layer, so the calculation doesn't show which way it moves a threshold.", "threshold_shift_of_all_cells_V": {"mean": -0.048, "standard_error": 0.059, "cells": 126, "mean_from_the_stack_with_no_layer": 0.223}, "r2SCAN": {"vacuum_step_hafnia_less_silica_eV": -1.74, "slab_gap_eV": 3.027, "highest_filled_state_shares": {"Si": 0.0, "O": 0.94, "Hf": 0.03, "In": 0.03, "Ti": 0.0}, "lowest_empty_state_shares": {"Si": 0.0, "O": 0.21, "Hf": 0.04, "In": 0.0, "Ti": 0.75}, "threshold_shift_V": 0.267, "largest_force_left_eV_per_angstrom": 0.081, "dopants": {"In": {"effective_coordination_number": 4.24, "oxygen_bond_angstrom": 2.09, "share_of_its_oxygens_on_Si": 0.07, "share_of_its_oxygens_on_Hf": 0.71}, "Ti": {"effective_coordination_number": 4.54, "oxygen_bond_angstrom": 1.884, "share_of_its_oxygens_on_Si": 0.11, "share_of_its_oxygens_on_Hf": 0.72}}, "Si_O_Si_bridges": 46, "oxygens_on_one_Si": 4, "O_O_bonds": 0}, "structure_from_the_learned_potentials": {"cell_angstrom": [10.5, 10.5, 29.0], "elements": "Si Si O O O O O Si O O Si O O O Si O O O Si O O Si Si O O O O Si O O O O Si O Si O Si O Si O O O O O Si O Si Si Si O O Si Si O O O O O O Si O O O O O Si O Si Si O Si O O O O Hf O Hf Hf Hf O O O O O O Hf Hf Hf O O O Hf Hf Hf O O O O O Hf O O O O Hf Hf O O Hf O Hf O O O Hf Hf O O O Hf Hf O O Hf O Hf Hf O Hf O Hf O O O O O O O O O O O O O O O O In Ti O O In In O Ti O O O O In O Ti Ti O O", "tags": "0001110101000000110010010001101100011110110111111000000001011011000101102221221221121121121221121121222211112222121212121211112221221111111122221111111111111111111111", "positions_angstrom": [[7.484, 8.54, 6.223], [7.099, 0.85, 6.212], [1.597, 6.34, 5.881], [6.012, 1.353, 11.883], [6.755, 6.842, 11.408], [8.424, 10.397, 11.539], [4.735, 9.194, 8.89], [1.439, 7.954, 11.022], [6.748, 2.186, 5.345], [0.375, 0.624, 10.94], [2.865, 2.581, 6.348], [6.34, 3.605, 7.456], [8.898, 7.745, 6.27], [1.711, 3.65, 5.911], [1.023, 4.974, 6.522], [5.766, 0.5, 7.112], [2.84, 5.176, 12.583], [8.126, 4.715, 12.021], [5.43, 6.338, 5.987], [4.28, 2.982, 5.708], [5.451, 4.785, 12.179], [6.027, 9.98, 8.362], [9.657, 0.68, 8.042], [9.887, 2.949, 11.428], [5.428, 6.012, 7.602], [2.886, 7.628, 7.838], [1.308, 4.886, 8.125], [3.954, 4.26, 11.86], [1.527, 6.531, 10.241], [9.919, 5.189, 6.331], [6.657, 0.154, 9.677], [0.17, 5.268, 12.625], [6.574, 5.019, 8.239], [10.076, 2.051, 8.836], [5.82, 3.424, 5.915], [1.649, 2.822, 10.171], [6.814, 0.059, 11.288], [3.875, 2.814, 12.565], [1.557, 6.011, 13.108], [6.456, 7.503, 5.557], [3.868, 1.435, 10.325], [9.898, 5.1, 10.057], [7.07, 8.876, 7.771], [1.746, 7.547, 12.554], [6.746, 5.249, 11.33], [6.589, 4.733, 9.808], [9.671, 4.539, 11.56], [4.349, 1.394, 11.918], [9.747, 9.988, 10.693], [3.097, 2.569, 7.948], [2.08, 8.963, 5.752], [1.762, 10.338, 6.582], [2.645, 7.499, 6.233], [8.332, 1.097, 7.232], [2.472, 10.2, 8.026], [7.482, 9.965, 5.412], [10.321, 6.966, 8.281], [2.526, 8.857, 10.253], [4.007, 6.961, 5.544], [0.546, 5.839, 9.194], [3.711, 0.289, 12.874], [2.395, 1.121, 5.827], [9.415, 9.991, 9.105], [3.807, 4.062, 10.231], [0.201, 0.15, 6.912], [9.241, 6.435, 7.16], [7.943, 5.784, 7.852], [0.234, 2.118, 10.34], [3.154, 8.936, 8.76], [10.437, 8.576, 11.05], [3.141, 2.702, 9.576], [5.884, 4.93, 5.259], [5.534, 4.152, 21.724], [5.537, 7.653, 21.718], [8.062, 0.659, 21.919], [1.773, 7.825, 15.9], [8.059, 7.657, 21.915], [4.278, 0.652, 23.302], [3.861, 0.703, 19.962], [9.528, 4.155, 23.314], [2.808, 7.649, 21.909], [1.183, 4.04, 18.242], [1.405, 9.531, 20.085], [0.287, 0.665, 21.72], [1.885, 1.73, 19.879], [4.974, 2.072, 15.566], [4.279, 4.15, 23.307], [2.418, 2.237, 17.675], [5.521, 3.931, 16.214], [5.568, 2.404, 23.682], [4.151, 5.864, 19.358], [0.283, 4.153, 21.731], [9.528, 7.656, 23.302], [2.606, 5.628, 18.167], [5.527, 4.107, 19.636], [3.128, 2.398, 23.736], [3.499, 6.803, 16.721], [6.916, 2.622, 20.17], [0.319, 9.407, 23.665], [8.601, 4.299, 18.405], [1.696, 9.403, 22.197], [0.286, 7.651, 21.72], [2.812, 0.656, 21.911], [3.129, 9.4, 23.723], [6.218, 3.206, 17.868], [0.27, 7.83, 19.54], [10.473, 1.028, 15.785], [1.251, 7.323, 17.808], [8.378, 5.91, 23.735], [9.531, 0.656, 23.305], [5.538, 0.663, 21.722], [1.692, 2.403, 22.21], [0.406, 9.282, 15.581], [5.567, 9.404, 23.669], [8.404, 7.973, 17.194], [6.944, 5.905, 22.207], [10.275, 4.458, 19.591], [8.059, 4.156, 21.927], [9.507, 9.494, 19.182], [3.129, 5.905, 23.733], [5.032, 8.108, 16.004], [6.946, 9.407, 22.206], [4.195, 2.708, 19.89], [3.693, 0.813, 18.026], [5.303, 7.646, 19.656], [10.409, 2.476, 14.472], [4.276, 7.65, 23.297], [1.691, 5.9, 22.209], [8.38, 9.406, 23.733], [8.064, 2.324, 18.524], [0.318, 5.907, 23.681], [6.944, 2.406, 22.212], [7.147, 3.273, 15.168], [8.249, 7.842, 13.604], [5.711, 9.892, 15.399], [6.594, 5.918, 20.084], [1.378, 5.941, 20.024], [6.518, 5.666, 16.858], [4.165, 9.227, 19.952], [2.078, 1.509, 15.828], [8.38, 2.405, 23.741], [5.567, 5.904, 23.674], [0.32, 2.402, 23.684], [2.808, 4.152, 21.924], [6.924, 9.068, 20.057], [0.667, 0.897, 17.819], [9.227, 5.66, 16.087], [3.59, 4.001, 17.226], [8.95, 8.622, 15.275], [0.351, 0.627, 19.593], [9.738, 2.292, 19.699], [5.951, 8.285, 17.842], [6.889, 1.102, 15.619], [9.143, 3.798, 15.251], [3.258, 9.059, 15.519], [7.699, 9.291, 18.447], [5.565, 7.217, 14.336], [7.363, 0.466, 17.842], [9.15, 2.23, 16.788], [6.129, 9.341, 12.089], [3.744, 0.529, 14.897], [8.667, 0.162, 15.165], [8.215, 6.006, 17.498], [6.607, 7.821, 12.939], [1.468, 6.27, 14.704], [9.42, 6.379, 19.208]]}, "structure_after_r2SCAN": {"cell_angstrom": [10.5, 10.5, 29.0], "elements": "Si Si O O O O O Si O O Si O O O Si O O O Si O O Si Si O O O O Si O O O O Si O Si O Si O Si O O O O O Si O Si Si Si O O Si Si O O O O O O Si O O O O O Si O Si Si O Si O O O O Hf O Hf Hf Hf O O O O O O Hf Hf Hf O O O Hf Hf Hf O O O O O Hf O O O O Hf Hf O O Hf O Hf O O O Hf Hf O O O Hf Hf O O Hf O Hf Hf O Hf O Hf O O O O O O O O O O O O O O O O In Ti O O In In O Ti O O O O In O Ti Ti O O", "tags": "0001110101000000110010010001101100011110110111111000000001011011000101102221221221121121121221121121222211112222121212121211112221221111111122221111111111111111111111", "positions_angstrom": [[7.484, 8.54, 6.223], [7.099, 0.85, 6.212], [1.597, 6.34, 5.881], [6.078, 1.352, 11.859], [6.874, 6.811, 11.278], [8.494, 10.464, 11.503], [4.735, 9.194, 8.89], [1.458, 7.934, 11.023], [6.748, 2.186, 5.345], [0.453, 0.615, 10.898], [2.865, 2.581, 6.348], [6.34, 3.605, 7.456], [8.898, 7.745, 6.27], [1.711, 3.65, 5.911], [1.023, 4.974, 6.522], [5.766, 0.5, 7.112], [2.885, 5.136, 12.486], [8.161, 4.68, 12.016], [5.43, 6.338, 5.987], [4.28, 2.982, 5.708], [5.496, 4.797, 12.141], [6.027, 9.98, 8.362], [9.657, 0.68, 8.042], [9.909, 2.926, 11.394], [5.428, 6.012, 7.602], [2.886, 7.628, 7.838], [1.308, 4.886, 8.125], [4.021, 4.235, 11.795], [1.53, 6.515, 10.242], [9.919, 5.189, 6.331], [6.693, 0.18, 9.641], [0.201, 5.207, 12.617], [6.574, 5.019, 8.239], [10.076, 2.051, 8.836], [5.82, 3.424, 5.915], [1.692, 2.827, 10.171], [6.886, 0.076, 11.242], [3.945, 2.791, 12.5], [1.612, 5.935, 13.054], [6.456, 7.503, 5.557], [3.932, 1.432, 10.262], [9.903, 5.098, 10.046], [7.07, 8.876, 7.771], [1.765, 7.495, 12.55], [6.802, 5.218, 11.291], [6.625, 4.665, 9.792], [9.695, 4.509, 11.53], [4.415, 1.373, 11.845], [9.805, 9.997, 10.674], [3.097, 2.569, 7.948], [2.08, 8.963, 5.752], [1.762, 10.338, 6.582], [2.645, 7.499, 6.233], [8.332, 1.097, 7.232], [2.472, 10.2, 8.026], [7.482, 9.965, 5.412], [10.321, 6.966, 8.281], [2.544, 8.836, 10.258], [4.007, 6.961, 5.544], [0.548, 5.84, 9.186], [3.776, 0.233, 12.747], [2.395, 1.121, 5.827], [9.447, 9.979, 9.096], [3.867, 4.056, 10.172], [0.201, 0.15, 6.912], [9.241, 6.435, 7.16], [7.943, 5.784, 7.852], [0.281, 2.111, 10.318], [3.154, 8.936, 8.76], [10.471, 8.582, 11.06], [3.177, 2.698, 9.555], [5.884, 4.93, 5.259], [5.801, 4.036, 21.442], [5.804, 7.536, 21.436], [8.329, 0.543, 21.636], [2.039, 7.771, 15.702], [8.326, 7.541, 21.633], [4.545, 0.536, 23.02], [4.101, 0.559, 19.679], [9.795, 4.039, 23.031], [3.075, 7.533, 21.626], [1.45, 3.949, 17.971], [1.691, 9.429, 19.805], [0.554, 0.549, 21.438], [2.149, 1.614, 19.601], [5.266, 1.975, 15.327], [4.546, 4.034, 23.025], [2.682, 2.157, 17.446], [5.792, 3.848, 15.937], [5.835, 2.288, 23.399], [4.413, 5.753, 19.116], [0.55, 4.036, 21.448], [9.795, 7.539, 23.02], [2.887, 5.532, 17.906], [5.787, 3.984, 19.344], [3.395, 2.282, 23.454], [3.784, 6.716, 16.487], [7.194, 2.528, 19.888], [0.586, 9.291, 23.382], [8.872, 4.203, 18.146], [1.963, 9.287, 21.915], [0.553, 7.535, 21.438], [3.079, 0.539, 21.629], [3.396, 9.284, 23.44], [6.509, 3.097, 17.577], [0.541, 7.735, 19.289], [10.749, 0.98, 15.493], [1.537, 7.249, 17.581], [8.645, 5.794, 23.453], [9.798, 0.54, 23.023], [5.806, 0.546, 21.44], [1.959, 2.286, 21.928], [0.703, 9.226, 15.35], [5.834, 9.287, 23.387], [8.693, 7.887, 16.946], [7.211, 5.789, 21.925], [10.545, 4.361, 19.317], [8.326, 4.04, 21.645], [9.793, 9.411, 18.93], [3.396, 5.789, 23.451], [5.314, 8.018, 15.786], [7.214, 9.291, 21.923], [4.48, 2.556, 19.611], [3.919, 0.676, 17.743], [5.592, 7.517, 19.383], [10.687, 2.429, 14.195], [4.544, 7.534, 23.015], [1.958, 5.784, 21.927], [8.648, 9.29, 23.451], [8.33, 2.232, 18.234], [0.585, 5.791, 23.399], [7.211, 2.29, 21.93], [7.393, 3.219, 14.858], [8.492, 7.784, 13.383], [6.025, 9.774, 15.129], [6.879, 5.795, 19.801], [1.645, 5.834, 19.752], [6.765, 5.565, 16.644], [4.454, 9.093, 19.692], [2.336, 1.469, 15.6], [8.647, 2.289, 23.459], [5.834, 5.788, 23.392], [0.587, 2.286, 23.402], [3.075, 4.035, 21.642], [7.211, 8.951, 19.791], [0.889, 0.842, 17.545], [9.459, 5.573, 15.847], [3.887, 3.903, 16.995], [9.253, 8.547, 15.038], [0.587, 0.526, 19.304], [10.002, 2.19, 19.424], [6.25, 8.196, 17.593], [7.178, 1.022, 15.301], [9.381, 3.741, 14.946], [3.547, 8.977, 15.34], [7.981, 9.197, 18.183], [5.823, 7.065, 14.156], [7.654, 0.361, 17.557], [9.381, 2.165, 16.482], [6.237, 9.315, 11.992], [4.007, 0.439, 14.764], [8.959, 0.079, 14.877], [8.471, 5.909, 17.266], [6.816, 7.8, 12.803], [1.623, 6.136, 14.651], [9.698, 6.282, 18.952]]}, "run_times": ["melt and quench of 2 cells with the learned potential PET-MAD, 64 runs (166 atoms): 2,006 to 6,057 s each on 4 vCPUs (AMD EPYC, Intel Xeon).", "r²SCAN relaxation, 127 runs (166 atoms): 87 to 971 s each on 16 vCPUs (AMD EPYC, Intel Xeon).", "HSE06 single point, 4 runs (166 atoms): 554 to 1,938 s each on 16 vCPUs (AMD EPYC, Intel Xeon)."]}